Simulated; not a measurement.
{"formula": "MgSeO4·H2O", "space_group": "C2/c", "property": "relaxed structure and formation energy", "method": {"name": "r²SCAN", "program": "dft", "known_error": "On oxides and halides in our tests, it missed measured formation enthalpies by 0.07 eV per atom and volumes by 1% on average. Its competing phases and elements may have used any of our builds. Put on one zero, their energies agreed within 0.13 meV per atom in nine of ten, but about one magnetic run in fifty ended in another state."}, "notes": ["A learned potential took the relaxation's first steps, and DFT finished it. No distortion of lower symmetry was looked for, except any that an order of spins or orbitals brings, so the crystal may be unstable against one.", "The hull is built from a list of measured and predicted phases of these elements, in the same method. Most of those were relaxed by a learned potential and then loosely by DFT, which in a few left the potential's cell as it was.", "The formation energy leaves out zero-point energy, which matters with so much hydrogen.", "A label such as O1 counts that element's sites, in the structure's order.", "The formation energy is relative to hcp Mg, H₂ molecules, trigonal Se and O₂ molecules.", "Our list of phases has no other structure of this formula, so none was compared.", "The gap in r²SCAN is typically 20 to 30% too narrow, by our tests."], "values": {"formation_energy_eV_per_atom": -1.424, "energy_above_hull_meV_per_atom": 0, "cohesive_energy_eV_per_atom": 3.99, "band_gap_eV": 4.56, "gap_is_direct": true, "least_direct_gap_eV": 4.56, "density_g_per_cm3": 3.18, "volume_Å3_per_atom": 10.74, "magnetic_order": "none", "dimensions_of_bonding": 3, "is_polar": false, "nearest_neighbours_Å": {"H–O": 0.99, "Se–O": 1.63, "Mg–O": 2.02}, "neighbours": {"Mg": "6 O (2 at 2.02, 2 at 2.06 and 2 at 2.18 Å) [MgO₆ octahedron, angles 85 to 95°]", "H": "1 O at 0.99 Å, facing 1 O at 1.77 Å (O–H···O 163°)", "Se": "4 O (2 at 1.63 and 2 at 1.65 Å) [SeO₄ tetrahedron]", "O1": "2 H at 0.99 Å (106° apart) and 2 Mg at 2.18 Å (Mg–O–Mg 124°)", "O2": "1 Se at 1.63 Å and 1 Mg at 2.02 Å", "O3": "1 Se at 1.65 Å and 1 Mg at 2.06 Å"}, "shortest_distances_of_other_pairs_Å": {"Mg–Mg": 3.84}, "lowest_mixture_of_other_formulas": [{"formula": "MgSeO4", "space_group": "Cmcm", "share_of_atoms": 0.5, "formation_energy_eV_per_atom": -1.567, "structure_is_from": "the Materials Project"}, {"formula": "MgSeO4·4H2O", "space_group": "P2_1/c", "share_of_atoms": 0.5, "formation_energy_eV_per_atom": -1.236, "structure_is_by_analogy": true}], "energy_above_that_mixture_meV_per_atom": -22}, "measured": ["Measured on MgSeO4(H2O)1 (phase not stated): formation enthalpy -1298.2 kJ/mol (powder, 298.15 K, solution calorimetry).", "Measured on MgSeO4(H2O)1 (phase not stated): formation enthalpy -1298.2 kJ/mol, or -1.495 eV/atom (powder, 298.15 K, solution calorimetry)."], "structure": {"cell": {"a": 6.954, "b": 8.146, "c": 7.629, "beta": 116.55}, "sites": [["Mg", "4c", 0.25, 0.25, 0], ["H", "8f", 0.0807, 0.0514, 0.7026], ["Se", "4e", 0, 0.4162, 0.25], ["O", "4e", 0, 0.8759, 0.25], ["O", "8f", 0.0176, 0.3029, 0.0815], ["O", "8f", 0.2165, 0.4669, 0.8496]], "relaxed_in": "r²SCAN", "before_relaxation": {"source": "a calculated one from the Materials Project", "space_group": "C2/c", "cell": {"a": 7.039, "b": 8.241, "c": 7.783, "beta": 116.16}, "sites": [["Mg", "4c", 0.25, 0.25, 0], ["H", "8f", 0.0826, 0.0504, 0.7041], ["Se", "4e", 0, 0.4154, 0.25], ["O", "4e", 0, 0.8772, 0.25], ["O", "8f", 0.0192, 0.3009, 0.0833], ["O", "8f", 0.2173, 0.4672, 0.8491]]}}, "notes_on_the_results": {"notes": ["Through its 6 O, Mg shares corners with 2 Mg (Mg–O–Mg 124°) and 4 Se. Through its 4 O, Se shares corners with 4 Mg.", "The relaxed crystal is itself among the listed phases, one from the Materials Project, and the Materials Project or the COD lists a sample in its space group.", "No moments survive from a start with parallel spins.", "The band gap is direct, at Γ."]}, "run_times": {"relaxation_and_ground_state": ["r²SCAN single point (18 atoms, 48 k-points, spin-polarised): 12 s on 4 vCPUs (AMD EPYC).", "r²SCAN single point (18 atoms, 243 k-points): 9 s on 16 vCPUs (AMD EPYC).", "r²SCAN relaxation (18 atoms, 48 k-points, 6 steps): 12 s on 16 vCPUs (AMD EPYC).", "r²SCAN single point with band energies (18 atoms, 48 k-points, bands at 89 k-points): 8 s on 16 vCPUs (AMD EPYC).", "r²SCAN single point with band energies (18 atoms, 48 k-points, bands at 5 k-points): 8 s on 4 vCPUs (AMD EPYC).", "Together these used 9.1 vCPU-minutes."]}}